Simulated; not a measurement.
{"formula": "MgHgSe2", "space_group": "Pna2_1", "property": "refractive index and optical absorption", "method": {"name": "r²SCAN+rVV10 by independent particles, moved to HSE06's gap, without excitons, local fields, phonons or spin–orbit coupling", "program": "dft", "known_error": "In our tests on 54 crystals with direct gaps over 1.2 eV, it missed the refractive index measured below the gap by 3% on average, while Abbe numbers were about a quarter too high, and absorption near the edge was often only half the measured."}, "notes": ["The onsets share the error of HSE06's gap. In our tests on 150 semiconductors to which it gave 1 to 4 eV, HSE06 missed the measured gap by 0.3 eV on average, and was up to about 1 eV too narrow in ionic ones.", "The remaining notes are on the crystal's structure and ground state.", "The gap in r²SCAN+rVV10 is typically 20 to 30% too narrow, by our tests."], "caution": "Some of these results are doubtful; see the notes after them.", "values": {"refractive_index_at_long_wavelengths": 2.49, "electronic_permittivity": 6.22, "refractive_index_at_589_nm": 2.8, "refractive_index_at_589_nm_by_polarisation": {"along a": 2.78, "along b": 2.8, "along c": 2.83}, "birefringence_at_long_wavelengths": 0.024, "birefringence_at_589_nm": 0.049, "abbe_number": null, "onset_of_direct_absorption_at_1_per_μm_eV": 1.8, "onset_above_band_gap_eV": 0.05, "onset_of_direct_absorption_at_10_per_μm_eV": 2.87, "direct_absorption_at_589_nm_per_μm": 4.7, "efficiency_of_an_ideal_solar_cell_0.5_μm_thick_by_direct_absorption_percent": 26.3}, "structure": {"cell": {"a": 7.405, "b": 8.5, "c": 6.979}, "sites": [["Mg", "4a", 0.084, 0.1243, 0], ["Hg", "4a", 0.0863, 0.6238, 0.0024], ["Se", "4a", 0.0766, 0.119, 0.3673], ["Se", "4a", 0.0884, 0.6323, 0.3841]], "relaxed_in": "r²SCAN+rVV10", "starting_structure": "a calculated one from the Alexandria database"}, "ground_state": {"method": "r²SCAN+rVV10", "program": "dft", "energy_above_hull_meV_per_atom": 37, "magnetic_order": "none"}, "notes_on_the_results": {"notes": ["Every transition is moved up by 0.48 eV, which makes the least direct gap 1.75 eV, as in HSE06. That is also its band gap.", "The transition across r²SCAN+rVV10's least direct gap, at Γ, is allowed: its Kane energy 2|p|²/m is 5.32 eV, as a mean over polarisations (7.8 along a, 8.1 along b and 0.00 along c). That is summed over the 2 transitions within about 0.03 eV of the lowest. Another strong transition lies only 0.06 eV higher, and isn't counted.", "The polarisations' onsets lie close together: their spread, from where one reaches 1 per μm to where all do, is 0.06 eV.", "Up to 9 eV, the mean ε₂, smoothed by 0.1 eV, has peaks of 8.9 at 3.9 eV, 7.8 at 6.7 eV and 7.3 at 8.0 eV.", "Light of 589 nm lies above the direct gap, so the index there is the real part of a complex one, which we haven't tested and which can change fast with the wavelength. The mean index doesn't rise from 656 nm to 486, where it is 2.83 and 2.82, so it has no Abbe number.", "Sunlight (AM1.5G) offers 21.0 mA/cm² above the band gap of 1.75 eV, of which a film 500 nm thick on a mirror, with no reflection at its front, absorbs 19.6. With only the radiative loss of a perfect absorber with that gap, a film's efficiency would be 26.3%.", "Spin–orbit coupling, which is left out, narrows the least direct gap by 0.11 eV, and may move the onsets by as much."]}, "run_times": {"this_property": ["HSE06 single point with band energies (16 atoms, 36 k-points, bands at 2 k-points): 59 s on 16 vCPUs (AMD EPYC).", "r²SCAN+rVV10 single point with independent-particle optics (16 atoms, 48 k-points, 24-point k-mesh for the optics, 203 bands, k·p interpolation between the k-points): 2.2 min on 4 vCPUs (AMD EPYC).", "r²SCAN+rVV10 single point with independent-particle optics (16 atoms, 48 k-points, 1 k-point for the optics, 25 empty bands): 66 s on 4 vCPUs (AMD EPYC).", "Together these used 29 vCPU-minutes."]}}